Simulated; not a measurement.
{"formula": "Pd2B", "space_group": "Pnnm", "property": "optical response and colour of a metal", "method": {"name": "r²SCAN", "program": "dft", "known_error": "In our tests on 21 metals, its reflectance near 633 nm missed the measured one by 4 percentage points in the median, but by 19 to 28 in copper, TiN and AuAl₂, and in an earlier test by 38 in VN."}, "notes": ["The spectrum is that of independent particles, without local fields or spin–orbit coupling. The free electrons' damping isn't calculated, but taken as 0.1 eV. The transitions between bands are smeared by 0.1 eV, and their lifetimes, which would smooth peaks and dips, are left out.", "A reflectance is a flat surface's at normal incidence, and the colour is that of its mirror reflection in daylight. They and ε are means over polarisations. The film is free-standing and has that mean ε, and the sunlight is AM1.5G. The sphere is far smaller than the wavelength, and a value for a range is a mean over photon energy. The dip is the lowest clear local minimum from 390 to 750 nm, and its place is only rough.", "The lowest plasmon is taken as the first energy at which ε₁ rises through zero with an ε₂ under 2, or under 5 if that zero is sharp. The strongest peak of energy loss can lie far higher. Over 8 eV ε₁ often grazes zero, so the plasmon can be many eV wide, and another zero could have counted. Its energy hasn't been tested against measurement."], "values": {"unscreened_plasma_energy_of_free_electrons_eV": 5.82, "least_unscreened_plasma_energy_over_polarisations_eV": 4.15, "polarisation_of_plasmon_and_onset": "along b", "lowest_plasmon_eV": 20.27, "interband_onset_eV": null, "reflectance_percent": {"450 nm": 44, "550 nm": 42, "633 nm": 39, "650 nm": 41}, "permittivity_at_633_nm": {"ε1": 5.4, "ε2": 11}, "dip_in_reflectance": {"wavelength_nm": 620, "reflectance_percent": 38}, "interband_ε2": {"0.5 eV": 11, "0.75 eV": 8.9, "1 eV": 8.4, "1.25 eV": 7.8, "1.5 eV": 9.4, "2 eV": 11, "3 eV": 13, "5 eV": 10}, "colour_CIELAB": {"L*": 70, "a*": -2, "b*": -3, "C*": 4}, "sunlight_absorbed_by_an_opaque_piece_percent": 46, "daylight_through_a_10_nm_film_percent": 32, "width_of_hyperbolic_range_eV": 0.0, "absorption_of_a_small_sphere_in_water_um2_per_um3": {"400 to 700 nm": 17, "700 to 1350 nm": 8.2}, "mean_interband_ε2_from_800_to_2500_nm": 8.8}, "structure": {"cell": {"a": 4.685, "b": 5.16, "c": 3.148}, "sites": [["Pd", "4g", 0.2544, 0.344, 0], ["B", "2a", 0, 0, 0]], "relaxed_in": "r²SCAN", "starting_structure": "a measured one from the Crystallography Open Database"}, "ground_state": {"method": "r²SCAN", "program": "dft", "energy_above_hull_meV_per_atom": 0, "magnetic_order": "none"}, "notes_on_the_results": {"notes": ["The free electrons' plasma energy is 5.82 eV (6.0 along a, 7.0 along b and 4.2 along c). The plasmon is given for light polarised along b, where the crystal conducts best. That polarisation's ε₁ first rises through zero at 1.98 eV, but with an ε₂ of 5.1 that is too damped to count as a plasmon. The lowest zero that is sharp, or has little loss, is the plasmon at 20.27 eV.", "Up to 8 eV, the mean ε₂ of the transitions between bands has local peaks of 12 at 0.5 eV, 14 at 2.4 eV and 10 at 5.0 eV. For light polarised along b, the ε₂ of the transitions between bands is already over 1 at 0.3 eV, the lowest energy that is looked at, so no onset is given. A clear window, in which it stays under 1 just above the plasmon, is looked for only where the plasmon lies under 5 eV.", "At 633 nm, by axis, ε is 8.5 + 11i along a, −0.38 + 4.9i along b and 8.2 + 16i along c. Depending on the polarisation, it reflects 39% along a, 33% along b and 45% along c, a contrast of 12 points.", "Between 0.5 and 5 eV, a small sphere of it in water absorbs with its most prominent peak at 1.82 eV, where its cross-section for each volume is 22 μm² per μm³ and ε is −3.6 + 4.0i for the polarisation that absorbs most. By 5 eV that cross-section has risen further, to 43. The sphere's plasmon needs ε₁ near −3.5 and a small ε₂.", "From 0.85 eV to 1.97 eV, ε₁ is negative for one polarisation and positive for another, and that is the widest of several such stretches. But to count as hyperbolic it has to be larger in size than ε₂ in both, and no such range is 0.05 eV wide. Within that stretch it comes nearest at 1.36 eV, where ε is −0.53 + 5.4i along a, −20 + 7.0i along b and 12 + 15i along c."]}, "run_times": {"this_property": ["r²SCAN single point with independent-particle optics (6 atoms, 784 k-points, 45 empty bands): 8.1 min on 4 vCPUs (AMD EPYC)."]}}